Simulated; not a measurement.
{"molecule": "CoCl2(C2H4)", "what": "How dichloro(ethylene)cobalt ionises, takes up an electron and breaks into ions, in the gas", "formula": "C2H4Cl2Co", "ligands": {"C2H4": "ethylene"}, "about": "Each species is calculated as one molecule in vacuum, in its lowest form found. Molecules are chosen to fill series, and some have never been made.", "series": ["The ions of MCl2(C2H4), in the gas", "The ions of CoCl2L (L neutral), in the gas", "Ions by the loss of Cl from MCl2(C2H4), in the gas", "Ions by the loss of Cl from CoCl2L (L neutral), in the gas", "Ions by the loss of C2H4 from MCl2(C2H4), in the gas", "Ions by the loss of L from CoCl2L (L neutral), in the gas"], "method": {"program": "PySCF 2.15.1, with density fitting. Our own code converges most of its orbitals, by direct minimisation, moves the atoms, and does some of its sums in a faster order.", "structures": "Relaxed in ωB97X-D3(BJ) and def2-TZVP (def2-SVP on C and H past 12 atoms), with core potentials beyond Kr, and with diffuse s and p functions for an anion. Differences of its forces gave the harmonic vibrations. Hirshfeld's charges and spins rest on spherical, spin-restricted Hartree–Fock atoms in their ground configurations, with fractional fillings.", "search": "A neutral's shapes, conformers and spins were searched with the learned potential OrbMol-v2, and then with DFT. Each ion was relaxed in its likely spins, first in def2-SVP, from the neutral's structure, from forms that the potential proposed and, with up to 8 atoms, from stretched and bent ones. It's the lowest form that any start reached, even if its bonds changed. Other isomers weren't searched for, and may lie lower.", "energies": "Differences of single points on those structures, with all electrons and scalar relativity (X2C), in x2c-TZVPPall with diffuse s, p and d functions (on H, x2c-TZVPall with a diffuse s). Each electronic state is the lowest found in ωB97X-D3(BJ), and the other methods start from it. Open shells are unrestricted, and so is a singlet where that was found to lower it. The main method is ωB97M-V, whose VV10 term is added after convergence, and B2GP-PLYP is a double hybrid. Each species has the spin that is lowest in ωB97M-V, unless all three other functionals put another lower. PBE0, and r²SCAN more so, tend to spread a hole or an extra electron too widely, which makes such ions too stable. An anion counts only if it holds its electron, in ωB97M-V and at its own structure, since the energy of one that doesn't depends on the basis.", "CCSD(T)": "On BHandHLYP's determinant of the same state, in x2c-QZVPPall with diffuse s to f functions (on H, x2c-TZVPPall with diffuse s and p). The empty orbitals are cut to the natural ones with fillings over about 10⁻⁴, and MP2 adds the rest. The valence is correlated, with the outer core of groups 1 to 12 and the filled d shell of groups 13 and 14. It isn't extrapolated to a complete basis.", "shared_terms": "Every method's value includes the same spin–orbit shift, from two-component X2C with Boettger's screening, in a split-valence basis, with 30% exact and 70% non-collinear Slater exchange, whose spin part is scaled where a transition metal's spin would otherwise change. In tests that scaling itself lowered a state by up to 0.14 eV (2% of an ionisation energy), and which states had it isn't recorded. The shift can also miss much of a degenerate level's lowering, which matters most in small radicals of heavy metals. Adiabatic values and thresholds are for 0 K, with the same unscaled zero-point energies. Vertical ones have none. An affinity is positive where the anion lies below the neutral.", "neutrals_whose_search_was_refined_in_PBE0-D3(BJ)_in_dft": ["CoCl2(C2H4)", "CoCl2", "C2H4"]}, "checks_against_measurements": ["On 24 measured vertical ionisation energies of transition metals' compounds (d⁰ and d¹⁰ halides and oxides, metallocenes and two carbonyls), ωB97M-V is off by a mean of 0.22 eV (2.3%), which passes the limit of 5% that was set beforehand, as do its trends. It had no case like this one, so this counts as unchecked.", "On 23 measured adiabatic ionisation energies of transition metals' compounds (small oxides, carbonyls, Cp compounds and three monofluorides), ωB97M-V is off by a mean of 0.22 eV (2.9%), which passes the limit of 5% that was set beforehand, as do its trends. It had no case like this one, so this counts as unchecked.", "On 36 measured adiabatic electron affinities of transition metals' compounds (mostly oxides and carbonyls, with only two halides), ωB97M-V is off by a mean of 0.20 eV (9.8%), which passes the limit of 12% that was set beforehand, as do its trends. It had no case like this one, so this counts as unchecked.", "On 14 measured vertical detachment energies (two thirds of them of metal halides' closed-shell anions), ωB97M-V is off by a mean of 0.13 eV (2.7%), but that is too few to judge. It gave no value for 1 more. Its mean signed error is -2.0%, and its largest is 0.22 eV. Its differences between related molecules are 17% off, and 5 of the 5 that are clearly not zero have the right sign. The other methods' mean errors are PBE0-D3(BJ) 11.1% on 14, r²SCAN-D4 15.0% on 14, B2GP-PLYP-D3(BJ) 5.4% on 14, CCSD(T) 1.2% on 14.", "On 16 measured thresholds of dissociative ionisation (of halomethanes, three hydrides and three carbonyls), ωB97M-V is off by a mean of 0.25 eV (2.1%), which passes the limit of 3% that was set beforehand, as do its trends. It had no case like this one, so this counts as unchecked.", "Vertical affinities and the other thresholds have no check of their own."], "check_of_the_search": "120 of these molecules, of up to 25 atoms, were drawn at random and calculated again from other starts, with twice the search. Of 63 main-group ones, 59 kept their ionisation energies and adiabatic affinity within 0.05 eV (about 0.5% of an ionisation energy), and in 1 a value changed by over 0.2 eV or only one search found the ion. Of 57 with a transition metal, 54 kept their ionisation energies and adiabatic affinity within 0.05 eV (about 0.5% of an ionisation energy), and in none a value changed by over 0.2 eV or only one search found the ion.", "check_in_a_second_code": "Psi4 1.11 repeated ωB97M-V's single points for 56 small molecules drawn at random, from its own first guess and with no search for the electronic state. Of 99 adiabatic ionisation energies and affinities, 88 agree within 0.02 eV (about 0.2% of an ionisation energy, or 1% of an affinity), and 9 differ by over 0.1 eV. In 8 of those Psi4's total energies are the higher, as they would be if it stopped in a higher state. The median difference is 0.3 meV. ", "doubts": ["Some of these results are doubtful; see the notes after them."], "ionisation": {"vertical_ionisation_energy": {"eV": {"ωB97M-V": 9.81, "PBE0-D3(BJ)": 9.44, "r²SCAN-D4": 8.97, "B2GP-PLYP-D3(BJ)": 9.71, "CCSD(T)": 9.63}, "agreement": "They agree on its sign, and span 0.84 eV (9% of ωB97M-V's).", "of_which_eV": {"spin–orbit": 0.0}}, "adiabatic_ionisation_energy": {"eV": {"ωB97M-V": 9.56, "PBE0-D3(BJ)": 9.21, "r²SCAN-D4": 8.76, "B2GP-PLYP-D3(BJ)": 9.41, "CCSD(T)": 9.35}, "agreement": "They agree on its sign, and span 0.80 eV (8% of ωB97M-V's).", "of_which_eV": {"zero-point": 0.01, "spin–orbit": 0.01}}, "the_ion's_relaxation_from_the_neutral's_structure_in_ωB97M-V_eV": -0.26, "the_orbital_that_is_emptied_in_ωB97M-V": {"percent_on": {"Co 3d": 81, "Cl 3p": 15}, "rms_radius_Å": 1.2, "without_that_electron_it_is_a": "quintet"}}, "attachment": {"vertical_electron_affinity": {"eV": {"ωB97M-V": 1.99, "PBE0-D3(BJ)": 1.93, "r²SCAN-D4": 2.16, "B2GP-PLYP-D3(BJ)": 2.34, "CCSD(T)": 2.03}, "agreement": "They agree on its sign, and span 0.41 eV (21% of ωB97M-V's).", "of_which_eV": {"spin–orbit": -0.01}}, "adiabatic_electron_affinity": {"eV": {"ωB97M-V": 2.49, "PBE0-D3(BJ)": 2.52, "r²SCAN-D4": 2.81, "B2GP-PLYP-D3(BJ)": 2.35, "CCSD(T)": 2.58}, "agreement": "They agree on its sign, and span 0.46 eV (18% of ωB97M-V's).", "of_which_eV": {"zero-point": 0.02, "spin–orbit": -0.01}}, "anion's_vertical_detachment_energy": {"eV": {"ωB97M-V": 3.08, "PBE0-D3(BJ)": 3.0, "r²SCAN-D4": 3.05, "B2GP-PLYP-D3(BJ)": 2.95, "CCSD(T)": 3.13}, "agreement": "They agree on its sign, and span 0.18 eV (6% of ωB97M-V's).", "of_which_eV": {"spin–orbit": 0.0}}, "the_ion's_relaxation_from_the_neutral's_structure_in_ωB97M-V_eV": -0.48, "the_extra_electron's_orbital_in_the_relaxed_anion_in_ωB97M-V": {"percent_on": {"Co 3d": 96}, "rms_radius_Å": 0.9, "without_that_electron_it_is_a": "quartet"}}, "breaking": {"a_threshold_is": "The least energy that an electron has to bring, for two parts at rest in their lowest forms. An ion can appear later than that, since no barrier or rate of breaking is calculated, and attachment happens only at the molecule's resonances, which aren't calculated either. A negative threshold means that the step gives out energy. To break a bond into neutrals or an ion pair, an electron usually has to excite the molecule first, which can take several eV more than the energy given. Only the breaks that are listed were calculated, and another, such as one within a ligand or the loss of H2 or HX, may need less.", "breaks": [{"parts": [{"species": "CoCl(C2H4)", "name": "chloro(ethylene)cobalt", "spins": {"CoCl(C2H4)": "triplet", "CoCl(C2H4)⁺": "quartet", "CoCl(C2H4)⁻": "doublet"}, "in_ωB97M-V_eV": {"adiabatic ionisation energy": 8.2, "adiabatic electron affinity": 0.84}}, {"species": "Cl", "name": "chlorine atom", "spins": {"Cl": "doublet", "Cl⁺": "triplet", "Cl⁻": "singlet"}, "in_ωB97M-V_eV": {"adiabatic ionisation energy": 12.99, "adiabatic electron affinity": 3.59}}], "thresholds": [{"bond dissociation energy at 0 K": "CoCl2(C2H4) → CoCl(C2H4) + Cl", "eV": {"ωB97M-V": 3.02, "PBE0-D3(BJ)": 2.99, "r²SCAN-D4": 2.84, "B2GP-PLYP-D3(BJ)": 3.0, "CCSD(T)": 2.96}, "agreement": "They agree on its sign, and span 0.18 eV (6% of ωB97M-V's).", "of_which_eV": {"zero-point": -0.04, "spin–orbit": -0.04}}, {"dissociative ionisation": "e⁻ + CoCl2(C2H4) → CoCl(C2H4)⁺ + Cl + 2 e⁻", "eV": {"ωB97M-V": 11.22, "PBE0-D3(BJ)": 11.14, "r²SCAN-D4": 11.29, "B2GP-PLYP-D3(BJ)": 11.14, "CCSD(T)": 11.24}, "agreement": "They agree on its sign, and span 0.15 eV (1% of ωB97M-V's).", "of_which_eV": {"zero-point": -0.03, "spin–orbit": -0.04}, "dissociation_energy_of_CoCl2(C2H4)⁺_into_these_in_ωB97M-V_eV": 1.67}, {"dissociative ionisation": "e⁻ + CoCl2(C2H4) → CoCl(C2H4) + Cl⁺ + 2 e⁻", "eV": {"ωB97M-V": 16.01, "PBE0-D3(BJ)": 15.96, "r²SCAN-D4": 15.86, "B2GP-PLYP-D3(BJ)": 15.88, "CCSD(T)": 15.87}, "agreement": "They agree on its sign, and span 0.15 eV (1% of ωB97M-V's).", "of_which_eV": {"zero-point": -0.04, "spin–orbit": -0.01}, "dissociation_energy_of_CoCl2(C2H4)⁺_into_these_in_ωB97M-V_eV": 6.45}, {"dissociative attachment": "e⁻ + CoCl2(C2H4) → CoCl(C2H4)⁻ + Cl", "eV": {"ωB97M-V": 2.18, "PBE0-D3(BJ)": 2.18, "r²SCAN-D4": 1.89, "B2GP-PLYP-D3(BJ)": 1.93, "CCSD(T)": 1.87}, "agreement": "They agree on its sign, and span 0.31 eV (14% of ωB97M-V's).", "of_which_eV": {"zero-point": -0.11, "spin–orbit": -0.04}, "dissociation_energy_of_CoCl2(C2H4)⁻_into_these_in_ωB97M-V_eV": 4.67}, {"dissociative attachment": "e⁻ + CoCl2(C2H4) → CoCl(C2H4) + Cl⁻", "eV": {"ωB97M-V": -0.56, "PBE0-D3(BJ)": -0.53, "r²SCAN-D4": -0.73, "B2GP-PLYP-D3(BJ)": -0.51, "CCSD(T)": -0.56}, "agreement": "They agree on its sign, and span 0.22 eV (39% of ωB97M-V's).", "of_which_eV": {"zero-point": -0.04, "spin–orbit": 0.0}, "dissociation_energy_of_CoCl2(C2H4)⁻_into_these_in_ωB97M-V_eV": 1.93}, {"ion pair": "e⁻ + CoCl2(C2H4) → CoCl(C2H4)⁺ + Cl⁻ + e⁻", "eV": {"ωB97M-V": 7.64, "PBE0-D3(BJ)": 7.63, "r²SCAN-D4": 7.72, "B2GP-PLYP-D3(BJ)": 7.63, "CCSD(T)": 7.72}, "agreement": "They agree on its sign, and span 0.09 eV (1% of ωB97M-V's).", "of_which_eV": {"zero-point": -0.03, "spin–orbit": 0.0}}]}, {"parts": [{"species": "CoCl2", "name": "cobalt dichloride", "spins": {"CoCl2": "quartet", "CoCl2⁺": "quintet", "CoCl2⁻": "triplet"}, "in_ωB97M-V_eV": {"adiabatic ionisation energy": 10.82, "adiabatic electron affinity": 2.53}}, {"species": "C2H4", "name": "ethylene", "spins": {"C2H4": "singlet", "C2H4⁺": "doublet"}, "in_ωB97M-V_eV": {"adiabatic ionisation energy": 10.23}, "notes": ["No form of C2H4⁻ was found that holds its electron and lies less than 1 eV above C2H4, in ωB97X-D3(BJ) and without zero-point energy."]}], "thresholds": [{"bond dissociation energy at 0 K": "CoCl2(C2H4) → CoCl2 + C2H4", "eV": {"ωB97M-V": 0.53, "PBE0-D3(BJ)": 0.6, "r²SCAN-D4": 0.66, "B2GP-PLYP-D3(BJ)": 0.53, "CCSD(T)": 0.58}, "agreement": "They agree on its sign, and span 0.13 eV (25% of ωB97M-V's).", "of_which_eV": {"zero-point": -0.06, "spin–orbit": 0.0}}, {"dissociative ionisation": "e⁻ + CoCl2(C2H4) → CoCl2⁺ + C2H4 + 2 e⁻", "eV": {"ωB97M-V": 11.35, "PBE0-D3(BJ)": 10.99, "r²SCAN-D4": 10.62, "B2GP-PLYP-D3(BJ)": 11.16, "CCSD(T)": 11.19}, "agreement": "They agree on its sign, and span 0.73 eV (6% of ωB97M-V's).", "of_which_eV": {"zero-point": -0.06, "spin–orbit": 0.01}, "dissociation_energy_of_CoCl2(C2H4)⁺_into_these_in_ωB97M-V_eV": 1.79}, {"dissociative ionisation": "e⁻ + CoCl2(C2H4) → CoCl2 + C2H4⁺ + 2 e⁻", "eV": {"ωB97M-V": 10.76, "PBE0-D3(BJ)": 10.81, "r²SCAN-D4": 10.83, "B2GP-PLYP-D3(BJ)": 10.81, "CCSD(T)": 11.05}, "agreement": "They agree on its sign, and span 0.29 eV (3% of ωB97M-V's).", "of_which_eV": {"zero-point": -0.12, "spin–orbit": 0.0}, "dissociation_energy_of_CoCl2(C2H4)⁺_into_these_in_ωB97M-V_eV": 1.2}, {"dissociative attachment": "e⁻ + CoCl2(C2H4) → CoCl2⁻ + C2H4", "eV": {"ωB97M-V": -2.0, "PBE0-D3(BJ)": -1.82, "r²SCAN-D4": -1.86, "B2GP-PLYP-D3(BJ)": -2.16, "CCSD(T)": -1.9}, "agreement": "They agree on its sign, and span 0.34 eV (17% of ωB97M-V's).", "of_which_eV": {"zero-point": -0.07, "spin–orbit": 0.0}, "dissociation_energy_of_CoCl2(C2H4)⁻_into_these_in_ωB97M-V_eV": 0.49}, {"ion pair": "e⁻ + CoCl2(C2H4) → CoCl2⁻ + C2H4⁺ + e⁻", "eV": {"ωB97M-V": 8.23, "PBE0-D3(BJ)": 8.39, "r²SCAN-D4": 8.31, "B2GP-PLYP-D3(BJ)": 8.11, "CCSD(T)": 8.57}, "agreement": "They agree on its sign, and span 0.46 eV (6% of ωB97M-V's).", "of_which_eV": {"zero-point": -0.13, "spin–orbit": 0.0}}]}], "notes": ["In ωB97M-V the lowest dissociative ionisation here is e⁻ + CoCl2(C2H4) → CoCl2 + C2H4⁺ + 2 e⁻, at 10.76 eV. Another is lower in r²SCAN-D4.", "In ωB97M-V the lowest dissociative attachment here is e⁻ + CoCl2(C2H4) → CoCl2⁻ + C2H4, at -2.00 eV. It's the lowest in the other methods too."]}, "structures": [{"species": "CoCl2(C2H4)", "spin": "quartet", "⟨S²⟩_in_ωB97M-V": 3.76, "spins_relaxed": ["doublet", "quartet"], "in_ωB97X-D3(BJ)": {"parts": [{"part": "Co", "count": 1, "Hirshfeld_charge_e": 0.38, "Hirshfeld_spin": 2.66}, {"part": "Cl", "count": 2, "distances_Å": {"Co–Cl": 2.144}, "Hirshfeld_charge_e": -0.29, "Hirshfeld_spin": 0.13}, {"part": "C2H4", "count": 1, "distances_Å": {"Co–C": [2.393, 2.395]}, "Hirshfeld_charge_e": 0.2, "Hirshfeld_spin": 0.07}], "angles_degrees": {"C2H4–Co–Cl": [103, 104], "Cl–Co–Cl": [153]}, "zero_point_energy_eV": 1.522, "atoms_Å": "Co 0.000 0.000 0.000; Cl 0.912 0.498 1.876; Cl -1.189 -1.252 -1.275; C 1.413 1.190 -1.521; C 0.292 1.919 -1.403; H 1.521 0.452 -2.310; H 2.261 1.355 -0.864; H 0.207 2.694 -0.647; H -0.537 1.791 -2.091"}}, {"species": "CoCl2(C2H4)⁺", "spin": "quintet", "⟨S²⟩_in_ωB97M-V": 6.02, "spins_relaxed": ["singlet", "triplet", "quintet"], "electronic_energies_of_other_low_spins_over_this_one_eV": {"triplet": {"ωB97M-V": -0.06, "PBE0-D3(BJ)": 0.04, "r²SCAN-D4": 0.31, "B2GP-PLYP-D3(BJ)": 0.28, "note": "This is a mixture of spins (⟨S²⟩ is 2.26 in ωB97M-V), so the pure triplet's gap may differ much."}}, "starts_relaxed": {"by the learned potential": 48, "by DFT": 7}, "in_ωB97X-D3(BJ)": {"parts": [{"part": "Co", "count": 1, "Hirshfeld_charge_e": 0.56, "Hirshfeld_spin": 2.92}, {"part": "Cl", "count": 2, "distances_Å": {"Co–Cl": 2.041}, "Hirshfeld_charge_e": 0.03, "Hirshfeld_spin": 0.47}, {"part": "C2H4", "count": 1, "distances_Å": {"Co–C": [2.34, 2.352]}, "Hirshfeld_charge_e": 0.39, "Hirshfeld_spin": 0.15}], "angles_degrees": {"C2H4–Co–Cl": [110], "Cl–Co–Cl": [140]}, "zero_point_energy_eV": 1.533, "atoms_Å": "Co 0.000 0.000 0.000; Cl 0.577 0.425 1.911; Cl -1.119 -1.357 -1.035; C 1.357 1.174 -1.502; C 0.255 1.939 -1.307; H 1.412 0.470 -2.330; H 2.254 1.320 -0.905; H 0.238 2.716 -0.547; H -0.604 1.865 -1.971"}}, {"species": "CoCl2(C2H4)⁻", "spin": "triplet", "⟨S²⟩_in_ωB97M-V": 2.06, "spins_relaxed": ["singlet", "triplet", "quintet"], "starts_relaxed": {"by the learned potential": 30, "by DFT": 4}, "in_ωB97X-D3(BJ)": {"parts": [{"part": "Co", "count": 1, "Hirshfeld_charge_e": 0.09, "Hirshfeld_spin": 2.0}, {"part": "Cl", "count": 2, "distances_Å": {"Co–Cl": 2.268}, "Hirshfeld_charge_e": -0.46, "Hirshfeld_spin": 0.05}, {"part": "C2H4", "count": 1, "distances_Å": {"Co–C": [2.024, 2.025]}, "Hirshfeld_charge_e": -0.17, "Hirshfeld_spin": -0.11}], "angles_degrees": {"C2H4–Co–Cl": [119], "Cl–Co–Cl": [122]}, "zero_point_energy_eV": 1.505, "atoms_Å": "Co 0.000 0.000 0.000; Cl -0.728 1.041 1.878; Cl 0.838 -2.107 0.035; C -0.372 1.475 -1.336; C 0.175 0.373 -1.982; H 0.242 2.328 -1.063; H -1.442 1.654 -1.340; H 1.231 0.334 -2.231; H -0.454 -0.340 -2.507"}}], "notes_on_the_results": {"doubts": ["The methods disagree on the spin of CoCl2(C2H4)⁺: the triplet is lower in ωB97M-V, by up to 0.06 eV. The relaxed CoCl2(C2H4)⁺ is taken as the quintet in every method.", "In the reference determinant of CCSD(T), CoCl2(C2H4)⁻ is a mixture of spins (⟨S²⟩ is 2.22, against 2.00 for a pure triplet), which makes CCSD(T) and B2GP-PLYP-D3(BJ) less sure.", "In the reference determinant of B2GP-PLYP-D3(BJ), CoCl(C2H4) is a mixture of spins (⟨S²⟩ is 2.41, against 2.00 for a pure triplet), which makes B2GP-PLYP-D3(BJ) less sure.", "In ωB97M-V, CoCl(C2H4)⁻ is a mixture of spins (⟨S²⟩ is 1.00, against 0.75 for a pure doublet), and no energy is corrected for that.", "In the reference determinant of B2GP-PLYP-D3(BJ), CoCl2⁻ is a mixture of spins (⟨S²⟩ is 2.17, against 2.00 for a pure triplet), which makes B2GP-PLYP-D3(BJ) less sure."]}, "run_times": ["ωB97X-D3(BJ) relaxations of a neutral species, with its vibrations, and its single points in four functionals and with spin–orbit coupling, and its ions at that structure, its Hartree–Fock orbitals and its dipole in small fields, in PySCF, 5 runs (1 to 9 atoms): 20 to 2,074 s each on 4 vCPUs (AMD EPYC, Intel Xeon).", "CCSD(T) in a quadruple-zeta basis, in PySCF, 12 runs (8 to 9 atoms): 647 to 3,600 s each on 16 vCPUs (AMD EPYC, Intel Xeon).", "search over the ions' shapes, conformers and spins, with the learned potential OrbMol-v2, 4 runs (3 to 9 atoms): 22 to 55 s each on 4 vCPUs (AMD EPYC).", "ωB97X-D3(BJ) relaxations of a cation, with its vibrations, and its single points in four functionals and with spin–orbit coupling, in PySCF, 5 runs (1 to 9 atoms): 14 to 2,345 s each on 4 vCPUs (AMD EPYC).", "ωB97X-D3(BJ) relaxations of an anion, with its vibrations, and its single points in four functionals and with spin–orbit coupling, in PySCF, 4 runs (1 to 9 atoms): 13 to 2,276 s each on 4 vCPUs (AMD EPYC).", "search over shapes, conformers and spins, with the learned potential OrbMol-v2 (8 atoms): 27 s on 4 vCPUs (AMD EPYC).", "CCSD(T) in a quadruple-zeta basis, in PySCF, 5 runs (1 to 6 atoms): 6 to 25 s each on 4 vCPUs (AMD EPYC).", "CCSD(T) in a quadruple-zeta basis, in PySCF, 6 runs (3 atoms): 234 to 584 s each on 8 vCPUs (AMD EPYC, Intel Xeon).", "ωB97X-D3(BJ) relaxations of an anion, in PySCF (6 atoms): 246 s on 4 vCPUs (Intel Xeon)."]}